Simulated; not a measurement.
{"material": "amorphous Sn₅₇Zn₂₇Mg₁₆ oxide", "nominal_atomic_percent": {"Mg": 6.23, "O": 61.09, "Sn": 22.18, "Zn": 10.51}, "how_its_cells_were_made": "The learned potential PET-MAD-S 1.6 cooled 6 melts of about 99 atoms (starting temperature 3300 to 3500 K) at 72 to 230 K/ps, with its pressure corrected to DFT's, to 45% of their starting temperature, and then to 300 K in a few ps. VASP, in r²SCAN+rVV10 without spin, then relaxed each glass's atoms and volume at 0 K. Springs kept the hot anions from pairing. So fast a quench leaves more disorder than a real glass has, and the composition may really crystallise or unmix.", "cell": "Number 5 of 6. One cell's values scatter about the glass's.", "atoms_in_the_cell": {"Mg": 7, "O": 61, "Sn": 22, "Zn": 10}, "structure": {"method": "A learned potential's quench, last relaxed in r²SCAN+rVV10 by our DFT code.", "cubic_cell_side_angstrom": 10.786, "positions_angstrom": {"Mg": [[8.19, 1.63, 6.38], [0.23, 1.79, 4.48], [8.72, 4.75, 0.35], [5.99, 2.66, 0.09], [1.1, 1.64, 7.77], [10.7, 7.6, 0.87], [0.5, 9.92, 6.84]], "O": [[9.31, 5.87, 5.9], [7.96, 3.62, 6.74], [2.21, 4.42, 2.31], [8.45, 4.5, 2.98], [1.74, 8.16, 6.9], [0.88, 5.8, 4.64], [7.12, 10.63, 4.33], [5.99, 9.06, 2.02], [6.66, 2.45, 3.05], [1.58, 3.33, 8.68], [2.63, 1.96, 1.4], [1.13, 7.58, 2.41], [0.44, 9.4, 0.42], [4.5, 7.22, 7.1], [3.42, 1.95, 6.98], [6.51, 4.75, 10.31], [9.06, 1.55, 4.57], [9.12, 8.69, 1.88], [6.29, 6.27, 5.03], [6.92, 8.66, 10.21], [5.3, 4.25, 7.41], [4.06, 10.34, 6.51], [9.21, 10.59, 6.56], [8.35, 2.89, 0.7], [0.13, 4.39, 0.19], [2.93, 4.79, 6.66], [8.99, 6.69, 0.15], [10.56, 10.63, 3.16], [1.31, 6.94, 10.41], [4.7, 7.41, 10.3], [10.73, 3.49, 5.62], [4.93, 9.87, 8.99], [10.66, 1.46, 0.32], [3.51, 6.77, 4.65], [1.31, 10.68, 8.47], [3.35, 4.98, 9.73], [2.59, 9.71, 4.43], [6.45, 0.88, 6.9], [4.53, 2.22, 9.38], [10.7, 8.77, 5.15], [0.38, 5.63, 7.79], [8.84, 10.65, 9.91], [10.62, 2.89, 2.85], [3.89, 6.83, 2.05], [8.22, 0.57, 1.97], [3.19, 9.58, 0.54], [5.63, 0.72, 0.84], [4.41, 1.13, 3.64], [5.01, 3.82, 1.48], [8.1, 8.25, 4.55], [9.94, 2.2, 8.08], [8.98, 4.69, 9.05], [4.66, 4.33, 4.12], [7.18, 2.31, 9.18], [2.31, 2.52, 4.29], [9.48, 7.91, 7.58], [1.13, 0.79, 5.91], [5.11, 8.81, 4.72], [6.91, 8.82, 7.26], [6.6, 6.42, 2.15], [7.1, 6.36, 8.0]], "Sn": [[7.01, 4.22, 8.45], [3.55, 3.6, 8.25], [9.02, 1.85, 9.85], [9.83, 4.1, 7.28], [0.2, 7.06, 6.25], [6.2, 0.51, 2.75], [5.69, 7.85, 8.61], [5.38, 7.46, 3.36], [7.76, 7.22, 6.17], [4.66, 5.41, 5.86], [9.81, 10.48, 1.14], [1.35, 5.18, 9.56], [5.12, 9.67, 0.2], [9.08, 10.06, 4.55], [3.03, 0.8, 5.18], [7.58, 7.81, 1.11], [3.42, 8.49, 5.86], [0.97, 2.94, 1.25], [4.85, 0.83, 7.99], [2.27, 6.19, 3.14], [8.63, 2.45, 2.74], [3.72, 2.97, 2.79]], "Zn": [[1.8, 10.19, 10.13], [8.55, 9.75, 8.19], [6.39, 4.44, 3.0], [2.87, 7.67, 0.42], [1.03, 9.17, 3.47], [6.16, 10.03, 5.85], [1.77, 4.05, 5.39], [9.85, 4.83, 4.22], [9.0, 6.72, 9.0], [4.82, 5.45, 0.3]]}}, "density": {"method": "The volume that VASP's r²SCAN+rVV10 gave after the learned potential's quench.", "known_error": "It was 4% from the measured density (root mean square) in 45 oxide glasses and dense films.", "g_per_cm3": 5.84}, "thermal_conductivity": {"method": "Calculated by the harmonic theory of Allen and Feldman, in r²SCAN+rVV10 without spin, by our plane-wave PAW DFT code. That relaxed the cell's atoms again at its volume, to 0.003 eV/Å, and found its force constants by perturbation theory, at 500 eV and Γ. They were interpolated to 4×4×4 wavevectors, with the long-ranged forces of the Born charges. A mode's diffusivity sums its couplings to the others by the heat flux, and we gave that sum's delta function a Gaussian's standard deviation of 1.1 meV, which is four spacings of the lower half of the modes. The modes have Bose–Einstein statistics, and the structure is frozen at every temperature. Anharmonicity, the long free paths of sound waves, any electrons' heat and a film's interfaces are left out.", "known_error": "It usually reads low, and it failed its check on films. For about 55 bulk oxide glasses at room temperature, it gave a median 0.8 of the measured value, and 0.65 to 1.1 for eight in ten. About a quarter of those were measured as diffusivities, which we multiplied by our own heat capacities. For 19 oxide and nitride films the median was 0.8 too, but that range was 0.5 to 1.6, and it predicted the changes between one laboratory's films no better than assuming none. In–Zn and In–Ga–Zn oxides read 0.45 to 0.75, and no oxide of Hf or Zr could be checked. Other temperatures are nearly unchecked, and the cold values can be much lower still, as Si₃N₄'s was at 100 K.", "at_300_k_w_per_m_k": 0.797, "along_x_y_and_z_at_300_k_w_per_m_k": [0.819, 0.828, 0.744], "by_temperature_w_per_m_k": {"100 K": 0.424, "150 K": 0.57, "200 K": 0.673, "250 K": 0.746, "300 K": 0.797, "400 K": 0.86, "500 K": 0.894, "600 K": 0.914}}, "dielectric_response": {"method": "Perturbation theory in r²SCAN+rVV10 by our DFT code, on a shifted 2×2×2 mesh, with the ions' part from the harmonic modes at Γ. One soft mode can dominate that part in a cell.", "known_error": "These weren't themselves checked against measurements. In 356 oxide cells both constants were a median 2% above those of a method in VASP, whose static constant erred by about 25% against measured oxides. That one was 1.6 to 1.8 times too high for five of nine films with much La or Zr, and only 0.4 to 0.6 of the four highest measured constants, those of Nb₂O₅, SrTa₂O₆, LaLuO₃ and a bismuth borate.", "electronic_dielectric_constant": 4.01, "static_dielectric_constant": 13.5, "mean_born_charges_e": {"Mg": 2.14, "O": -2.02, "Sn": 3.93, "Zn": 2.18}}, "notes_on_the_results": {"remarks": ["1 of the 6 melts showed Bragg peaks at first, and ended amorphous only when cooled again, faster."]}, "run_times": ["r²SCAN+rVV10 relaxation, perturbation theory with a field and Allen–Feldman sums in our DFT code (100 atoms): 605 s on 16 vCPUs (AMD EPYC)."]}